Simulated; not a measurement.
{"material": "amorphous SiO₂/largely crystalline HfO₂ with an oxide layer of 75% Ra and 25% Dy", "family": "dipole layers between amorphous silica and largely crystalline hafnia", "design": {"dopant": "Ra", "codopant": "Dy", "share": 25}, "added_cations_1e14_per_cm2": {"Dy": 1.81, "Ra": 5.44}, "method": "Learned potentials made this structure. NEP89 quenched the two films, and PET-MAD relaxed them, and then, with every mass set to 25 u, melted the middle of the stack at 5000 K, held it at 3200 K for 4.5 ps, cooled it to 1400 K in 9 ps and then to 100 K, and relaxed it. r²SCAN in our DFT code at 500 eV (PAW, Γ point, dipole correction) then relaxed it for up to 12 steps, towards 0.12 eV/Å. Atoms tagged 0 stayed where the potentials put them, and those tagged 2 moved as one body. The undoped stacks' and crystalline oxides' values were calculated beforehand in our DFT code, with the same PAW files. A threshold shift is the vacuum step of a blank, which is the same stack with a layer of HfO₂, less this stack's. The learned potential is poor for open 4f shells, so it melted Y in place of Dy, and only the DFT relaxation tells the two apart. There Dy is trivalent, with its 4f electrons held in the core, so their levels are left out of the gap.", "check_against_measurements": "This method missed its check: for six elements, differences between mean shifts were 0.32 V off, where 0.25 was allowed and predicting no change gives 0.44. That supports a large change's direction, and not its size. The other quantities are unchecked. Measured with Dy alone, in other stacks: about −0.25 V from a 1 nm cap, of which an unknown share reached the interface (Van Elshocht et al., Journal of Vacuum Science and Technology B 27, 209, 2009). No measured shift was compared for Ra.", "limits": "There is no silicon channel, gate metal or fixed charge, and the layer was put at the interface by hand. The potentials have no explicit long-range electrostatics. PET-MAD's energies favour large dipoles more than r²SCAN's do, so it probably exaggerates differences between layers. The slab's free faces can set its gap. The melt's height is fixed by an assumed volume for each oxide, which the added thickness mostly repeats.", "note": "This is one small glass. Its step scatters from glass to glass by 0.6 to 1.2 V, depending on the layer, so only the mean of many is a prediction. A state's shares are as our DFT code divides it among the atoms, and another division would give other shares.", "caution": "Some of these results are doubtful; see the notes after them.", "zero_of_the_shifts": "The blank only adds HfO₂ to HfO₂, which should shift nothing, yet its vacuum step lies 0.26 ± 0.05 V from that of the stack with no layer, for an unknown cause. So the zero of these shifts is unsure by about that much, and those from the blank were mostly more negative than the measured ones.", "threshold_shift_of_all_cells_V": {"mean": -1.025, "standard_error": 0.08, "cells": 124, "mean_from_the_stack_with_no_layer": -0.768}, "r2SCAN": {"vacuum_step_hafnia_less_silica_eV": 0.067, "slab_gap_eV": 3.119, "highest_filled_state_shares": {"O": 0.93, "Si": 0.0, "Hf": 0.02, "Ra": 0.04, "Dy": 0.01}, "lowest_empty_state_shares": {"O": 0.66, "Si": 0.3, "Hf": 0.0, "Ra": 0.04, "Dy": 0.0}, "threshold_shift_V": -1.747, "largest_force_left_eV_per_angstrom": 0.105, "dopants": {"Dy": {"effective_coordination_number": 4.63, "oxygen_bond_angstrom": 2.238, "share_of_its_oxygens_on_Si": 0.2, "share_of_its_oxygens_on_Hf": 0.7}, "Ra": {"effective_coordination_number": 6.43, "oxygen_bond_angstrom": 2.831, "share_of_its_oxygens_on_Si": 0.38, "share_of_its_oxygens_on_Hf": 0.74}}, "Si_O_Si_bridges": 44, "oxygens_on_one_Si": 8, "O_O_bonds": 0}, "structure_from_the_learned_potentials": {"cell_angstrom": [10.5, 10.5, 30.0], "elements": "O O Si O O Si O Si Si O O O Si O O O O O O O O O O Si O O O O O Si Si O Si Si O O O O Si O O O O Si Si O Si Si Si O O Si Si O Si O O O Si O O O Si O Si O O Si O O O Si O O Hf O O O Hf O Hf O O O O O O Hf O O Hf O O O O O Hf O Hf O Hf O Hf O Hf Hf O Hf Hf Hf O Hf O O Hf O O Hf O Hf O Hf O O O O O O O O Hf Hf O Hf O O O O Hf O Hf O O O O Ra O Dy Ra Dy O O O Ra Ra Ra O O Ra O O", "tags": "10111001000001111011110001100110010111100010001010000010110100100001101012122121121112211211112112221122221222212121212211221221111211122221121211111111111111111", "positions_angstrom": [[5.719, 7.519, 10.719], [4.267, 9.809, 8.854], [3.276, 0.079, 12.025], [4.365, 1.267, 12.345], [5.552, 2.949, 14.142], [1.011, 0.326, 6.807], [6.202, 9.382, 6.934], [9.122, 2.642, 13.285], [4.406, 6.244, 7.276], [1.91, 1.123, 5.706], [3.037, 5.492, 7.666], [6.726, 3.792, 5.246], [10.164, 8.204, 6.694], [0.935, 6.298, 10.183], [2.521, 0.246, 10.599], [2.787, 5.399, 13.991], [8.361, 2.523, 11.819], [7.624, 4.59, 7.664], [2.885, 8.225, 9.977], [1.279, 1.105, 15.449], [4.11, 9.166, 12.042], [2.123, 0.183, 13.188], [8.337, 10.475, 7.924], [10.288, 6.881, 9.236], [7.386, 8.302, 8.973], [1.516, 4.595, 11.902], [7.693, 8.586, 11.94], [5.408, 3.419, 7.528], [9.9, 5.67, 8.23], [4.143, 7.835, 11.007], [2.952, 5.14, 12.401], [10.489, 1.35, 7.512], [3.357, 1.663, 6.232], [0.806, 4.683, 10.443], [8.288, 2.269, 6.593], [1.728, 3.911, 9.372], [9.76, 4.192, 10.536], [2.944, 7.916, 14.561], [7.485, 7.88, 10.534], [9.252, 4.658, 5.742], [2.946, 2.609, 7.513], [0.332, 9.541, 6.081], [8.443, 1.631, 14.336], [2.288, 4.052, 7.842], [7.985, 3.82, 6.274], [8.599, 2.178, 9.228], [8.397, 3.278, 10.375], [4.647, 9.438, 7.313], [2.742, 9.751, 9.33], [0.233, 6.815, 6.059], [1.908, 10.267, 8.031], [6.268, 4.406, 8.517], [8.918, 1.454, 7.831], [4.84, 5.424, 5.91], [1.504, 1.545, 13.928], [10.433, 8.205, 8.308], [3.545, 6.495, 11.743], [6.92, 3.985, 9.996], [7.622, 9.087, 7.588], [8.97, 7.04, 10.307], [4.16, 0.255, 6.46], [5.475, 5.844, 8.484], [4.297, 2.696, 13.205], [4.175, 7.852, 7.066], [10.364, 5.351, 6.698], [8.543, 8.26, 6.535], [1.026, 4.237, 6.841], [2.606, 6.503, 15.225], [1.137, 6.239, 15.829], [4.233, 2.712, 5.316], [8.736, 4.099, 13.917], [5.255, 3.833, 5.931], [9.23, 6.514, 17.15], [6.729, 0.784, 24.693], [7.292, 2.182, 20.672], [6.732, 4.283, 24.703], [1.478, 0.782, 24.694], [0.632, 5.848, 18.755], [2.774, 9.524, 24.325], [3.622, 4.631, 18.754], [0.402, 7.602, 17.426], [9.5, 2.532, 22.934], [0.548, 3.013, 18.503], [2.808, 2.559, 13.927], [5.678, 6.751, 18.707], [9.171, 7.784, 24.746], [6.778, 6.03, 22.742], [4.352, 2.984, 19.582], [8.026, 5.474, 19.442], [6.774, 9.533, 22.736], [1.248, 6.18, 20.636], [3.982, 1.924, 17.891], [5.542, 0.814, 21.137], [7.888, 8.09, 20.278], [6.778, 2.54, 22.74], [8.892, 3.536, 16.836], [3.761, 6.59, 18.322], [1.526, 6.028, 22.742], [2.776, 2.527, 24.328], [6.73, 7.785, 24.695], [9.441, 9.331, 20.505], [0.274, 8.888, 15.943], [8.026, 9.53, 24.32], [4.246, 9.526, 22.934], [0.112, 0.781, 23.22], [8.027, 2.53, 24.324], [5.475, 7.847, 21.126], [8.026, 6.03, 24.327], [2.775, 6.025, 24.329], [0.111, 7.78, 23.221], [3.92, 7.778, 24.752], [5.49, 0.563, 17.484], [3.924, 4.276, 24.754], [6.706, 5.14, 15.962], [5.36, 7.778, 23.224], [2.916, 7.003, 20.096], [4.249, 6.028, 22.941], [7.374, 3.369, 15.506], [1.478, 7.777, 24.697], [0.115, 4.281, 23.224], [2.656, 2.216, 20.274], [6.3, 9.537, 20.241], [9.171, 0.778, 24.745], [9.498, 9.532, 22.928], [5.675, 4.266, 20.921], [3.919, 0.772, 24.747], [1.529, 2.537, 22.74], [4.769, 9.816, 19.0], [0.422, 4.379, 21.105], [0.138, 0.635, 21.009], [6.578, 6.167, 20.538], [5.365, 4.28, 23.228], [2.464, 8.099, 17.573], [0.678, 2.518, 20.414], [8.964, 2.959, 19.919], [4.251, 2.53, 22.94], [1.524, 9.528, 22.738], [9.174, 4.279, 24.748], [5.36, 0.778, 23.222], [7.068, 9.653, 18.034], [9.458, 4.505, 18.457], [1.482, 4.28, 24.702], [6.796, 1.633, 16.378], [9.499, 6.03, 22.938], [0.196, 7.789, 21.122], [9.623, 6.822, 14.079], [3.75, 6.043, 16.293], [2.47, 9.601, 15.803], [2.329, 3.459, 16.649], [7.312, 7.455, 17.302], [7.315, 8.007, 15.192], [10.316, 9.095, 18.758], [0.24, 2.251, 13.19], [5.674, 6.335, 14.082], [2.654, 9.866, 20.329], [9.316, 0.722, 17.056], [4.086, 3.991, 12.209], [8.02, 0.309, 20.432], [6.593, 10.236, 13.873], [4.543, 10.26, 15.947], [6.223, 2.229, 19.049]]}, "structure_after_r2SCAN": {"cell_angstrom": [10.5, 10.5, 30.0], "elements": "O O Si O O Si O Si Si O O O Si O O O O O O O O O O Si O O O O O Si Si O Si Si O O O O Si O O O O Si Si O Si Si Si O O Si Si O Si O O O Si O O O Si O Si O O Si O O O Si O O Hf O O O Hf O Hf O O O O O O Hf O O Hf O O O O O Hf O Hf O Hf O Hf O Hf Hf O Hf Hf Hf O Hf O O Hf O O Hf O Hf O Hf O O O O O O O O Hf Hf O Hf O O O O Hf O Hf O O O O Ra O Dy Ra Dy O O O Ra Ra Ra O O Ra O O", "tags": "10111001000001111011110001100110010111100010001010000010110100100001101012122121121112211211112112221122221222212121212211221221111211122221121211111111111111111", "positions_angstrom": [[5.73, 7.456, 10.693], [4.267, 9.809, 8.854], [3.214, -0.053, 12.032], [4.315, 1.114, 12.343], [5.483, 2.875, 14.063], [1.011, 0.326, 6.807], [6.202, 9.382, 6.934], [9.055, 2.569, 13.284], [4.406, 6.244, 7.276], [1.91, 1.123, 5.706], [3.037, 5.492, 7.666], [6.726, 3.792, 5.246], [10.164, 8.204, 6.694], [0.95, 6.286, 10.145], [2.471, 0.138, 10.594], [2.937, 5.286, 13.926], [8.335, 2.508, 11.792], [7.624, 4.59, 7.664], [2.916, 8.138, 9.884], [1.174, 0.98, 15.395], [4.046, 9.036, 12.012], [2.019, 0.059, 13.137], [8.337, 10.475, 7.924], [10.288, 6.881, 9.236], [7.386, 8.302, 8.973], [1.481, 4.575, 11.891], [7.708, 8.545, 11.921], [5.408, 3.419, 7.528], [9.9, 5.67, 8.23], [4.137, 7.736, 10.97], [2.965, 5.023, 12.343], [10.489, 1.35, 7.512], [3.357, 1.663, 6.232], [0.796, 4.673, 10.433], [8.288, 2.269, 6.593], [1.727, 3.901, 9.361], [9.75, 4.191, 10.487], [2.741, 7.845, 14.413], [7.482, 7.855, 10.527], [9.252, 4.658, 5.742], [2.946, 2.609, 7.513], [0.332, 9.541, 6.081], [8.371, 1.516, 14.278], [2.288, 4.052, 7.842], [7.985, 3.82, 6.274], [8.599, 2.178, 9.228], [8.392, 3.271, 10.38], [4.647, 9.438, 7.313], [2.74, 9.691, 9.318], [0.233, 6.815, 6.059], [1.908, 10.267, 8.031], [6.268, 4.406, 8.517], [8.918, 1.454, 7.831], [4.84, 5.424, 5.91], [1.424, 1.428, 13.887], [10.433, 8.205, 8.308], [3.576, 6.348, 11.623], [6.915, 3.988, 9.985], [7.622, 9.087, 7.588], [8.959, 7.003, 10.264], [4.16, 0.255, 6.46], [5.475, 5.844, 8.484], [4.222, 2.564, 13.157], [4.175, 7.852, 7.066], [10.364, 5.351, 6.698], [8.543, 8.26, 6.535], [1.026, 4.237, 6.841], [2.642, 6.42, 15.122], [1.207, 6.055, 15.768], [4.233, 2.712, 5.316], [8.628, 4.006, 13.926], [5.255, 3.833, 5.931], [9.186, 6.39, 16.863], [6.681, 0.54, 24.606], [7.149, 1.918, 20.577], [6.684, 4.039, 24.616], [1.429, 0.538, 24.607], [0.459, 5.624, 18.686], [2.725, 9.28, 24.238], [3.488, 4.489, 18.598], [0.318, 7.409, 17.348], [9.451, 2.288, 22.847], [0.458, 2.696, 18.473], [2.734, 2.44, 13.873], [5.576, 6.579, 18.668], [9.122, 7.54, 24.659], [6.729, 5.786, 22.654], [4.244, 2.826, 19.381], [7.894, 5.303, 19.204], [6.726, 9.29, 22.649], [1.17, 5.95, 20.536], [3.872, 1.786, 17.717], [5.529, 0.533, 21.049], [7.832, 7.822, 20.284], [6.73, 2.296, 22.652], [8.811, 3.269, 16.844], [3.691, 6.45, 18.207], [1.477, 5.784, 22.654], [2.728, 2.284, 24.24], [6.681, 7.541, 24.608], [9.355, 9.096, 20.436], [0.164, 8.734, 15.89], [7.977, 9.286, 24.233], [4.197, 9.282, 22.847], [0.063, 0.538, 23.133], [7.978, 2.286, 24.237], [5.396, 7.622, 21.036], [7.978, 5.787, 24.239], [2.726, 5.782, 24.242], [0.063, 7.537, 23.133], [3.871, 7.534, 24.664], [5.343, 0.363, 17.395], [3.876, 4.032, 24.666], [6.644, 4.922, 15.994], [5.312, 7.534, 23.136], [2.813, 6.785, 19.992], [4.2, 5.784, 22.854], [7.32, 3.144, 15.519], [1.429, 7.534, 24.609], [0.066, 4.037, 23.137], [2.634, 2.016, 20.188], [6.236, 9.275, 20.041], [9.122, 0.534, 24.658], [9.449, 9.288, 22.841], [5.613, 4.037, 20.821], [3.87, 0.529, 24.66], [1.48, 2.294, 22.653], [4.635, 9.644, 18.9], [0.365, 4.133, 21.016], [0.084, 0.395, 20.939], [6.519, 5.971, 20.437], [5.317, 4.036, 23.141], [2.368, 7.974, 17.506], [0.673, 2.259, 20.372], [8.836, 2.767, 19.918], [4.202, 2.286, 22.853], [1.476, 9.285, 22.65], [9.125, 4.035, 24.66], [5.311, 0.534, 23.134], [6.932, 9.359, 17.961], [9.364, 4.181, 18.487], [1.433, 4.036, 24.615], [6.701, 1.383, 16.293], [9.45, 5.787, 22.85], [0.143, 7.555, 21.039], [9.564, 6.908, 14.122], [3.844, 6.072, 16.165], [2.343, 9.462, 15.75], [2.11, 3.401, 16.53], [7.161, 6.974, 17.059], [7.166, 7.71, 15.036], [10.229, 8.872, 18.696], [0.173, 2.173, 13.152], [5.835, 5.891, 13.8], [2.545, 9.558, 20.257], [9.208, 0.46, 17.063], [4.017, 3.809, 12.085], [7.96, 0.072, 20.247], [6.477, 10.082, 13.927], [4.428, 10.086, 15.839], [6.102, 2.015, 18.944]]}, "notes_on_the_results": {"known_limit": "Where our DFT code holds a lanthanide's 4f shell in the core, it uses pslibrary's PAW files with an added f projector. That projector was set by agreement with VASP, so a repeat in VASP isn't wholly independent. "}, "run_times": ["melt and quench of 2 cells with the learned potential PET-MAD, 64 runs (161 atoms): 2,037 to 5,938 s each on 4 vCPUs (AMD EPYC, Intel Xeon).", "r²SCAN relaxation in our DFT code, 127 runs (161 atoms): 320 to 2,757 s each on 16 vCPUs (AMD EPYC, Intel Xeon).", "HSE06 single point in our DFT code, 4 runs (161 atoms): 553 to 1,303 s each on 16 vCPUs (AMD EPYC, Intel Xeon)."]}